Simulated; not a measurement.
{"formula": "La2Cu3Zn4Ga", "space_group": "P-4m2", "property": "electric field gradients and quadrupole couplings", "method": {"name": "r²SCAN", "program": "dft", "known_error": "In our tests on 74 crystals, 83 quadrupole couplings of various elements lay typically 10% from the measured ones, and within 25% four times in five, though small ones can be far off."}, "notes": ["The gradients are for atoms at rest. Vzz is the tensor's principal value of largest size. A coupling is the size of eQVzz/h, for the isotope's tabulated quadrupole moment Q (Stone, IAEA, INDC(NDS)-0833, 2021). A site's number counts its element's sites in the structure's order."], "caution": "Some of these results are doubtful; see the notes after them.", "values": {"sites": {"La": {"Vzz_1e21_V_per_m2": 4.2, "asymmetry": 0.68, "isotope": "139La", "quadrupole_coupling_size_MHz": 20.9, "highest_NQR_line_MHz": 4.26}, "Cu1": {"Vzz_1e21_V_per_m2": 1.43, "asymmetry": 0.0, "Vzz_axis": "along c", "isotope": "63Cu", "quadrupole_coupling_size_MHz": 7.63, "highest_NQR_line_MHz": 3.82}, "Cu2": {"Vzz_1e21_V_per_m2": -1.55, "asymmetry": 0.27, "Vzz_axis": "along c (towards a neighbouring Zn)", "isotope": "63Cu", "quadrupole_coupling_size_MHz": 8.27, "highest_NQR_line_MHz": 4.18}, "Zn1": {"Vzz_1e21_V_per_m2": 2.02, "asymmetry": 0.0, "isotope": "67Zn", "quadrupole_coupling_size_MHz": 5.94, "highest_NQR_line_MHz": 1.78}, "Zn2": {"Vzz_1e21_V_per_m2": 2.35, "asymmetry": 0.0, "isotope": "67Zn", "quadrupole_coupling_size_MHz": 6.95, "highest_NQR_line_MHz": 2.08}, "Zn3": {"Vzz_1e21_V_per_m2": 2.07, "asymmetry": 0.48, "isotope": "67Zn", "quadrupole_coupling_size_MHz": 6.1, "highest_NQR_line_MHz": 1.76}, "Ga": {"Vzz_1e21_V_per_m2": -5.66, "asymmetry": 0.0, "isotope": "69Ga", "quadrupole_coupling_size_MHz": 23.4, "highest_NQR_line_MHz": 11.7}}}, "structure": {"cell": {"a": 4.304, "c": 9.992}, "sites": [["La", "2g", 0, 0.5, 0.248], ["Cu", "1a", 0, 0, 0], ["Cu", "2g", 0, 0.5, 0.6218], ["Zn", "1c", 0.5, 0.5, 0.5], ["Zn", "1d", 0, 0, 0.5], ["Zn", "2g", 0, 0.5, 0.867], ["Ga", "1b", 0.5, 0.5, 0]], "relaxed_in": "r²SCAN", "starting_structure": "a calculated one from the Alexandria database"}, "ground_state": {"method": "r²SCAN", "program": "dft", "energy_above_hull_meV_per_atom": 72, "magnetic_order": "none"}, "notes_on_the_results": {"notes": ["By Löwdin's projections, Cu1's d orbitals hold 9.76 electrons, and dxy + dx²−y² − (dxz + dyz)/2 − dz² is +0.02, with z along the axis of Vzz; Cu2's d orbitals hold 9.78 electrons, and dxy + dx²−y² − (dxz + dyz)/2 − dz² is −0.01, with z along the axis of Vzz. These counts move charge from anions to cations, so they compare only between sites with like neighbours, and to about 0.03 electron. A positive imbalance makes Vzz more positive, but uneven p orbitals, which aren't counted, often outweigh it.", "At La, Zn1, Zn2, Zn3 and Ga, a coarser mesh of k-points may change the gradient by up to a quarter, or by 0.04 × 10²¹ V/m² where it is small."]}, "run_times": {"this_property": ["r²SCAN single point with electric field gradients (10 atoms, 2,250 k-points): 41 s on 16 vCPUs (AMD EPYC).", "r²SCAN single point with electric field gradients (10 atoms, 1,024 k-points): 93 s on 4 vCPUs (AMD EPYC).", "r²SCAN single point (10 atoms, 486 k-points): 65 s on 4 vCPUs (AMD EPYC).", "Together these used 21 vCPU-minutes."]}}